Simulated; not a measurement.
{"material": "amorphous SiO₂/largely crystalline HfO₂ with an oxide layer of 50% Gd and 50% Y", "family": "dipole layers between amorphous silica and largely crystalline hafnia", "design": {"dopant": "Y", "codopant": "Gd", "share": 50}, "added_cations_1e14_per_cm2": {"Gd": 3.63, "Y": 3.63}, "method": "Learned potentials made this structure. NEP89 quenched the two films, and PET-MAD relaxed them, and then, with every mass set to 25 u, melted the middle of the stack at 5000 K, held it at 3200 K for 4.5 ps, cooled it to 1400 K in 9 ps and then to 100 K, and relaxed it. r²SCAN in VASP at 420 eV (PAW, Γ point, dipole correction) then relaxed it for up to 12 steps, towards 0.12 eV/Å. Atoms tagged 0 stayed where the potentials put them, and those tagged 2 moved as one body. A threshold shift is the vacuum step of a blank, which is the same stack with a layer of HfO₂, less this stack's. The learned potential is poor for open 4f shells, so it melted Y in place of Gd, and only the DFT relaxation tells the two apart. There Gd is trivalent, with its 4f electrons held in the core, so their levels are left out of the gap. Our DFT code has no PAW file of Eu, Gd or Yb with 4f in the core, so VASP calculated these cells. The undoped ones are our DFT code's.", "check_against_measurements": "This method missed its check: for six elements, differences between mean shifts were 0.32 V off, where 0.25 was allowed and predicting no change gives 0.44. That supports a large change's direction, and not its size. The other quantities are unchecked. Measured with Gd alone, in other stacks: about −0.35 V from a cap of unknown dose, though +0.11 V without the gate's silicon overlayer (Caraveo-Frescas et al., Applied Physics Letters, 2012). Measured with Y alone, in other stacks: −0.14 V for 0.1 nm of its oxide, and −0.22 V for 0.7 nm (Zheng et al., IEEE Transactions on Electron Devices, 2022).", "limits": "There is no silicon channel, gate metal or fixed charge, and the layer was put at the interface by hand. The potentials have no explicit long-range electrostatics. PET-MAD's energies favour large dipoles more than r²SCAN's do, so it probably exaggerates differences between layers. The slab's free faces can set its gap. The melt's height is fixed by an assumed volume for each oxide, which the added thickness mostly repeats.", "note": "This is one small glass. Its step scatters from glass to glass by 0.6 to 1.2 V, depending on the layer, so only the mean of many is a prediction. A state's shares are of its weight inside VASP's PAW spheres, and another division would give other shares.", "zero_of_the_shifts": "The blank only adds HfO₂ to HfO₂, which should shift nothing, yet its vacuum step lies 0.26 ± 0.05 V from that of the stack with no layer, for an unknown cause. So the zero of these shifts is unsure by about that much, and those from the blank were mostly more negative than the measured ones.", "threshold_shift_of_all_cells_V": {"mean": -0.5, "standard_error": 0.072, "cells": 128, "mean_from_the_stack_with_no_layer": -0.236}, "r2SCAN": {"vacuum_step_hafnia_less_silica_eV": -1.182, "slab_gap_eV": 4.186, "highest_filled_state_shares": {"O": 0.87, "Si": 0.0, "Hf": 0.09, "Gd": 0.01, "Y": 0.02}, "lowest_empty_state_shares": {"O": 0.14, "Si": 0.0, "Hf": 0.83, "Gd": 0.02, "Y": 0.01}, "threshold_shift_V": -0.403, "largest_force_left_eV_per_angstrom": 0.167, "dopants": {"Gd": {"effective_coordination_number": 6.41, "oxygen_bond_angstrom": 2.355, "share_of_its_oxygens_on_Si": 0.15, "share_of_its_oxygens_on_Hf": 0.75}, "Y": {"effective_coordination_number": 4.8, "oxygen_bond_angstrom": 2.258, "share_of_its_oxygens_on_Si": 0.38, "share_of_its_oxygens_on_Hf": 0.5}}, "Si_O_Si_bridges": 45, "oxygens_on_one_Si": 6, "O_O_bonds": 0}, "structure_from_the_learned_potentials": {"cell_angstrom": [10.5, 10.5, 29.0], "elements": "O O Si O O O O Si O O O Si O O O Si O Si Si O O O O O O O Si O Si Si O O O Si O O Si O Si O Si O O O O Si O O Si O Si O O O O Si O O Si O O Si Si O O Si Si O Si Si O O O Hf O Hf O Hf Hf Hf Hf Hf O O O O O Hf O O O O O O O Hf O Hf O Hf O Hf O O Hf O Hf O Hf O O O Hf O O O O Hf O O O O O Hf O Hf Hf O O O Hf O Hf O O O O Hf O Hf O O O O O Gd O O O Gd Gd O O O Y O Y Y Gd O O Y O O", "tags": "01110110011110011111010011011001010100000110011000001100011110110000110111122212122222121112121122212221112212111122212212121121121111112222212111111111111111111111", "positions_angstrom": [[8.967, 6.445, 8.134], [8.35, 2.742, 14.576], [2.479, 2.877, 11.688], [5.059, 6.643, 9.777], [9.405, 0.626, 8.02], [4.103, 7.89, 16.531], [9.382, 5.103, 10.381], [9.169, 3.607, 6.265], [5.308, 5.463, 5.306], [2.524, 6.159, 14.17], [7.536, 9.349, 12.252], [7.402, 7.796, 11.762], [10.414, 10.408, 13.409], [7.286, 8.563, 7.897], [1.901, 3.538, 7.547], [0.684, 0.304, 12.072], [8.115, 0.006, 10.046], [2.045, 4.347, 8.965], [9.558, 10.316, 9.403], [2.627, 9.503, 9.551], [4.008, 9.13, 7.386], [3.636, 4.694, 9.057], [6.119, 5.39, 7.738], [0.86, 5.498, 8.807], [4.256, 10.156, 11.364], [8.305, 1.386, 12.386], [3.455, 10.267, 8.382], [8.403, 6.696, 12.401], [2.993, 9.202, 11.092], [6.698, 5.622, 6.187], [3.082, 10.198, 5.224], [0.101, 0.3, 10.544], [2.336, 0.606, 7.558], [7.608, 2.707, 13.057], [7.866, 4.524, 5.84], [1.488, 1.707, 12.232], [9.377, 0.523, 6.393], [7.292, 7.122, 5.831], [1.704, 3.716, 5.944], [3.676, 7.601, 5.091], [1.979, 0.696, 5.963], [1.796, 9.555, 12.118], [3.318, 7.673, 11.397], [3.804, 6.419, 7.271], [4.608, 0.813, 8.904], [3.566, 5.086, 13.564], [6.21, 1.134, 11.06], [8.884, 2.026, 5.94], [8.414, 7.812, 8.808], [9.402, 3.874, 7.85], [4.685, 5.792, 8.462], [0.396, 0.261, 5.815], [1.76, 3.632, 10.415], [4.67, 4.95, 14.8], [2.661, 4.949, 5.381], [9.754, 5.168, 8.755], [0.123, 4.007, 5.582], [10.022, 4.935, 13.241], [7.518, 0.301, 11.496], [4.287, 5.429, 12.135], [7.64, 7.608, 10.188], [7.172, 8.71, 6.263], [9.017, 5.19, 12.0], [3.818, 2.243, 11.036], [8.358, 9.813, 5.894], [4.127, 9.036, 5.77], [3.829, 6.07, 5.688], [2.122, 2.226, 5.387], [4.65, 6.764, 11.342], [4.717, 1.005, 10.567], [5.762, 9.239, 5.597], [9.737, 8.742, 9.037], [6.73, 8.375, 16.338], [5.628, 0.67, 19.826], [0.342, 1.816, 19.998], [3.82, 9.469, 22.374], [0.319, 5.587, 23.854], [2.067, 1.632, 23.478], [3.676, 3.342, 18.298], [7.316, 4.225, 22.384], [5.356, 5.526, 19.726], [2.069, 6.884, 23.482], [9.058, 5.635, 21.903], [7.32, 8.032, 23.909], [9.056, 0.384, 21.891], [0.318, 8.03, 23.905], [5.89, 7.22, 18.684], [0.318, 4.221, 22.38], [7.228, 9.667, 20.154], [2.306, 9.765, 18.29], [0.454, 3.297, 16.22], [5.571, 8.354, 22.094], [5.376, 9.978, 18.059], [2.067, 5.634, 21.899], [8.73, 7.334, 18.506], [3.838, 8.367, 18.685], [7.316, 2.78, 23.907], [7.318, 9.47, 22.375], [9.065, 3.108, 22.091], [9.251, 5.859, 19.79], [9.067, 8.354, 22.091], [0.317, 9.47, 22.376], [7.312, 0.338, 23.849], [7.226, 4.616, 16.469], [5.073, 9.763, 15.995], [0.267, 9.815, 20.129], [9.064, 1.634, 23.477], [5.566, 3.108, 22.093], [2.078, 0.6, 19.743], [5.569, 5.636, 21.901], [3.647, 4.417, 20.258], [3.913, 2.568, 16.468], [7.555, 3.36, 18.276], [6.963, 1.971, 17.05], [3.82, 0.335, 23.848], [2.07, 3.105, 22.088], [0.318, 2.778, 23.9], [9.147, 0.673, 19.713], [5.565, 0.385, 21.889], [3.818, 8.029, 23.905], [4.324, 5.348, 17.718], [2.068, 8.355, 22.09], [5.634, 3.617, 18.827], [5.57, 6.884, 23.487], [3.923, 9.73, 20.282], [0.354, 3.25, 18.466], [5.566, 1.63, 23.478], [8.837, 9.997, 17.991], [0.341, 4.476, 20.238], [0.31, 0.337, 23.847], [7.299, 8.657, 18.277], [9.297, 4.619, 18.171], [2.05, 5.907, 19.823], [9.252, 2.032, 18.06], [3.924, 1.716, 19.656], [7.369, 4.898, 20.111], [7.315, 5.588, 23.865], [9.067, 6.885, 23.487], [3.815, 2.777, 23.907], [3.818, 4.221, 22.382], [2.065, 0.382, 21.895], [1.967, 1.979, 18.12], [3.818, 5.587, 23.856], [3.82, 6.955, 20.153], [0.742, 7.542, 16.086], [5.779, 6.301, 16.352], [0.355, 0.019, 16.082], [1.935, 4.614, 18.16], [5.869, 7.446, 12.146], [2.474, 6.169, 16.364], [8.588, 0.83, 16.032], [2.198, 7.247, 18.281], [0.363, 7.031, 19.947], [3.218, 10.275, 15.241], [1.948, 1.561, 15.952], [6.419, 0.386, 15.215], [1.271, 9.109, 14.656], [9.453, 4.488, 15.272], [0.335, 8.548, 18.096], [7.878, 4.038, 12.174], [2.806, 3.682, 13.084], [5.83, 2.897, 15.406], [7.348, 1.782, 19.84], [6.052, 2.63, 13.348]]}, "structure_after_r2SCAN": {"cell_angstrom": [10.5, 10.5, 29.0], "elements": "O O Si O O O O Si O O O Si O O O Si O Si Si O O O O O O O Si O Si Si O O O Si O O Si O Si O Si O O O O Si O O Si O Si O O O O Si O O Si O O Si Si O O Si Si O Si Si O O O Hf O Hf O Hf Hf Hf Hf Hf O O O O O Hf O O O O O O O Hf O Hf O Hf O Hf O O Hf O Hf O Hf O O O Hf O O O O Hf O O O O O Hf O Hf Hf O O O Hf O Hf O O O O Hf O Hf O O O O O Gd O O O Gd Gd O O O Y O Y Y Gd O O Y O O", "tags": "01110110011110011111010011011001010100000110011000001100011110110000110111122212122222121112121122212221112212111122212212121121121111112222212111111111111111111111", "positions_angstrom": [[8.967, 6.445, 8.134], [8.044, 2.798, 14.467], [2.383, 2.826, 11.59], [5.106, 6.695, 9.719], [9.405, 0.626, 8.02], [3.8, 7.821, 16.146], [9.382, 5.108, 10.365], [9.169, 3.607, 6.265], [5.308, 5.463, 5.306], [2.351, 6.371, 13.724], [7.433, 9.359, 12.261], [7.44, 7.796, 11.777], [10.24, 10.279, 13.119], [7.286, 8.563, 7.897], [1.901, 3.538, 7.547], [0.673, 0.245, 11.927], [8.236, -0.054, 10.129], [2.032, 4.345, 8.945], [9.613, 10.294, 9.361], [2.667, 9.477, 9.547], [4.008, 9.13, 7.386], [3.614, 4.726, 9.086], [6.119, 5.39, 7.738], [0.86, 5.498, 8.807], [4.236, 10.223, 11.402], [8.203, 1.455, 12.372], [3.455, 10.267, 8.382], [8.505, 6.752, 12.41], [3.039, 9.205, 11.085], [6.698, 5.622, 6.187], [3.082, 10.198, 5.224], [0.248, 0.334, 10.364], [2.336, 0.606, 7.558], [7.427, 2.803, 12.916], [7.866, 4.524, 5.84], [1.479, 1.623, 12.216], [9.377, 0.523, 6.393], [7.292, 7.122, 5.831], [1.704, 3.716, 5.944], [3.676, 7.601, 5.091], [1.979, 0.696, 5.963], [1.76, 9.48, 12.024], [3.442, 7.713, 11.406], [3.804, 6.419, 7.271], [4.608, 0.813, 8.904], [3.33, 5.167, 13.275], [6.235, 1.118, 10.925], [8.884, 2.026, 5.94], [8.414, 7.812, 8.808], [9.402, 3.874, 7.85], [4.685, 5.792, 8.462], [0.396, 0.261, 5.815], [1.663, 3.51, 10.297], [4.269, 4.937, 14.61], [2.661, 4.949, 5.381], [9.754, 5.168, 8.755], [0.123, 4.007, 5.582], [10.0, 4.842, 13.181], [7.504, 0.306, 11.488], [4.241, 5.368, 11.938], [7.673, 7.625, 10.205], [7.172, 8.71, 6.263], [9.021, 5.207, 11.968], [3.783, 2.26, 11.006], [8.358, 9.813, 5.894], [4.127, 9.036, 5.77], [3.829, 6.07, 5.688], [2.122, 2.226, 5.387], [4.71, 6.739, 11.281], [4.709, 1.038, 10.552], [5.762, 9.239, 5.597], [9.759, 8.722, 8.989], [6.432, 8.383, 15.92], [5.309, 0.65, 19.371], [-0.007, 1.731, 19.589], [3.469, 9.417, 21.9], [-0.032, 5.536, 23.38], [1.716, 1.58, 23.004], [3.332, 3.228, 17.922], [6.965, 4.173, 21.91], [5.005, 5.449, 19.27], [1.718, 6.833, 23.008], [8.707, 5.583, 21.428], [6.969, 7.981, 23.435], [8.705, 0.332, 21.417], [-0.033, 7.979, 23.431], [5.561, 7.161, 18.267], [-0.033, 4.17, 21.906], [6.861, 9.61, 19.718], [2.002, 9.7, 17.834], [0.184, 3.112, 15.896], [5.22, 8.303, 21.619], [5.036, 9.912, 17.641], [1.716, 5.582, 21.425], [8.342, 7.254, 18.066], [3.506, 8.302, 18.254], [6.965, 2.728, 23.433], [6.967, 9.419, 21.9], [8.714, 3.057, 21.616], [8.923, 5.788, 19.314], [8.716, 8.303, 21.616], [-0.034, 9.418, 21.902], [6.962, 0.286, 23.374], [6.841, 4.492, 16.221], [4.764, 9.694, 15.593], [-0.07, 9.741, 19.684], [8.713, 1.582, 23.002], [5.215, 3.056, 21.619], [1.746, 0.491, 19.312], [5.218, 5.585, 21.427], [3.294, 4.355, 19.815], [3.533, 2.446, 16.095], [7.2, 3.268, 17.912], [6.549, 1.807, 16.783], [3.468, 0.283, 23.373], [1.719, 3.053, 21.614], [-0.033, 2.726, 23.426], [8.817, 0.603, 19.297], [5.214, 0.333, 21.415], [3.468, 7.978, 23.431], [4.038, 5.247, 17.366], [1.717, 8.303, 21.616], [5.277, 3.464, 18.466], [5.219, 6.832, 23.013], [3.57, 9.665, 19.833], [0.038, 3.139, 18.071], [5.215, 1.579, 23.003], [8.469, 9.94, 17.589], [-0.01, 4.403, 19.789], [-0.041, 0.285, 23.373], [6.949, 8.615, 17.884], [9.022, 4.555, 17.686], [1.712, 5.846, 19.37], [8.898, 1.974, 17.659], [3.574, 1.626, 19.255], [7.04, 4.822, 19.62], [6.964, 5.536, 23.39], [8.716, 6.833, 23.012], [3.464, 2.725, 23.433], [3.467, 4.17, 21.907], [1.714, 0.33, 21.42], [1.635, 1.879, 17.762], [3.467, 5.535, 23.382], [3.483, 6.878, 19.699], [0.347, 7.238, 15.667], [5.526, 6.263, 15.984], [0.068, -0.303, 15.785], [1.617, 4.51, 17.751], [5.945, 7.297, 12.154], [2.219, 6.002, 15.967], [8.232, 0.742, 15.653], [1.887, 7.172, 17.826], [0.02, 6.941, 19.463], [2.906, 10.112, 14.858], [1.607, 1.321, 15.619], [6.041, 0.39, 14.798], [1.033, 8.813, 14.295], [9.248, 4.495, 15.189], [-0.015, 8.487, 17.588], [7.775, 4.159, 12.104], [2.566, 3.766, 12.896], [5.467, 2.79, 15.121], [7.042, 1.715, 19.485], [5.852, 2.745, 13.058]]}, "run_times": ["melt and quench of 2 cells with the learned potential PET-MAD, 64 runs (164 atoms): 1,919 to 4,267 s each on 4 vCPUs (AMD EPYC, Intel Xeon).", "r²SCAN relaxation in VASP, 128 runs (164 atoms): 941 to 3,904 s each on 16 vCPUs (AMD EPYC, Intel Xeon).", "HSE06 single point in VASP, 4 runs (164 atoms): 1,253 to 2,311 s each on 16 vCPUs (AMD EPYC, Intel Xeon)."]}